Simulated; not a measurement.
{"formula": "Bi2(SO4)3", "space_group": "R-3c", "property": "band gap", "method": {"name": "HSE06, without phonons or spin–orbit coupling, but for the values that name the coupling", "program": "dft", "known_error": "In our tests on 56 compounds of Tl, Pb or Bi, HSE06 without spin–orbit coupling missed the measured gap by 0.5 eV on average, and was usually too wide."}, "notes": ["The change that spin–orbit coupling makes to the gap is from HSE06 made self-consistent with it.", "In our tests on 16 gaps under 4 eV, HSE06 with the coupling was 0.2 eV narrower than measured on average, and it can be 1 eV narrower in an ionic crystal."], "structure": {"cell": {"a": 9.343, "c": 23.494}, "sites": [["Bi", "12c", 0, 0, 0.1424], ["S", "18e", 0.3, 0, 0.25], ["O", "36f", -0.0016, 0.2104, 0.1982], ["O", "36f", 0.016, 0.2001, 0.9184]], "relaxed_in": "r²SCAN", "starting_structure": "a calculated one from the Alexandria database"}, "values": {"band_gap_eV": 5.38, "gap_type": "direct", "valence_top_at": "Γ", "conduction_bottom_at": "Γ", "least_direct_gap_eV": 5.38, "band_gap_with_spin_orbit_eV": 4.17, "least_direct_gap_with_spin_orbit_eV": 4.17}, "ground_state": {"method": "r²SCAN", "program": "dft", "energy_above_hull_meV_per_atom": 40, "band_gap_eV": 4.52, "band_gap_with_spin_orbit_eV": 3.34, "magnetic_order": "none"}, "notes_on_the_results": {"notes": ["The remaining notes are on the crystal's structure and ground state.", "The crystal lies 40 meV per atom above another structure of this formula, one from the Materials Project in space group C2/c."]}, "run_times": {"this_property": ["HSE06 single point with band energies (34 atoms, 2×2×2 k-mesh, bands at 1 k-point): 20 s on 16 vCPUs (AMD EPYC).", "HSE06 single point (34 atoms, 9 k-points): 11 s on 16 vCPUs (AMD EPYC).", "HSE06+SOC single point (34 atoms, 9 k-points): 65 s on 32 vCPUs (AMD EPYC).", "Together these used 43 vCPU-minutes."]}}